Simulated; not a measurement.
{"series": "On amorphous Al₂O₃ with 7.2 F per nm², one Al atom takes 3 of an anionic ligand in exchange for the surface's halide", "what_changes": "the ligand", "about": "These values are gathered from the members' own records, and the series may have further members that aren't given here. A pair of members is compared in the methods that have both. The methods disagree on it if two put it in opposite orders, each by more than any stated margin, and it's otherwise too close to tell if one is within that margin. Signs are counted likewise. A percentage is null where the mean size is within the margin. Agreement between methods doesn't show that they're right.", "quantities": [{"quantity": "the energy to take up the last ligand from its acid, in eV", "methods_and_checks": ["A model of a step in thermal atomic layer etching. Materials and reagents are varied systematically, so this pair needn't be a known or workable etch. Each value is the energy of its equation's right side less the left, so a large positive one is a very unfavourable step. What isn't in square brackets is a gas. Each gas is the one written molecule, though some would condense or form dimers, as those of Al and Ga do strongly. Plane-wave PAW DFT, with no zero-point terms. Learned potentials proposed the structures, r²SCAN+rVV10 converged them, and any other method is a single point on those. RPBE has no dispersion term, so can put a state that dispersion binds, as it does a large adsorbed molecule, far too high. This sort missed our check against the temperatures at which chlorosilanes and TiCl₄ begin to etch fluoride powders, which tests only an order. Over 17 cases, the energy of an atom's whole removal from one flat face in r²SCAN+rVV10 put 28 of 38 like pairs (74%) in the measured order, where the mark was 75% and chance gives 50%. Those cases rest on seven slabs, and no other ligand or sort of surface was tested. With two or more ligands on the atom, one search alone can miss a far lower form. "], "members": [{"member": "Br", "note": "[Al with 2 Br] + HBr → [Al with 3 Br] + HF. With 3 Br, the Al atom has moved 2.4 Å from its site. By DFT, the surface with 3 Br on its Al atom and 3 F fewer is metastable by about 0.6 eV. The whole face can rebuild to a lower form. Its own record lists a doubt.", "r²SCAN+rVV10": 0.9, "HSE06-D3(BJ)": 0.73, "rev-vdW-DF2": 0.83, "RPBE": 0.92, "ωB97M-V": 0.76}, {"member": "CH₃", "note": "[Al with 2 CH₃] + CH₄ → [Al with 3 CH₃] + HF. With 2 CH₃, the Al atom has moved 2.7 Å from its site. With 3 CH₃, the Al atom has moved 2.8 Å from its site. By a learned potential, the surface with 3 CH₃ on its Al atom and 3 F fewer is metastable by about 1.4 eV. The whole face can rebuild to a lower form. Its own record lists a doubt.", "r²SCAN+rVV10": 3.09, "HSE06-D3(BJ)": 2.9, "rev-vdW-DF2": 2.94, "RPBE": 3.01, "ωB97M-V": 3.01}, {"member": "Cl", "note": "[Al with 2 Cl] + HCl → [Al with 3 Cl] + HF. With 3 Cl, the Al atom has moved 2.5 Å from its site. By DFT, the surface with 3 Cl on its Al atom and 3 F fewer is metastable by about 0.5 eV. The whole face can rebuild to a lower form. Its own record lists a doubt.", "r²SCAN+rVV10": 0.79, "HSE06-D3(BJ)": 0.7, "rev-vdW-DF2": 0.73, "RPBE": 0.81, "ωB97M-V": 0.67}, {"member": "C₂H₅", "note": "[Al with 2 C₂H₅] + C₂H₆ → [Al with 3 C₂H₅] + HF. With 2 C₂H₅, the Al atom has moved 2.7 Å from its site. With 3 C₂H₅, the Al atom has moved 2.3 Å from its site. With 3 C₂H₅, a ligand is mainly bonded to a neighbouring Al atom. By a learned potential, the surface with 3 C₂H₅ on its Al atom and 3 F fewer is metastable by about 1.0 eV. The whole face can rebuild to a lower form. Its own record lists a doubt.", "r²SCAN+rVV10": 2.97, "HSE06-D3(BJ)": 2.73, "rev-vdW-DF2": 2.77, "RPBE": 3.07, "ωB97M-V": 2.85}, {"member": "H", "note": "[Al with 2 H] + H₂ → [Al with 3 H] + HF. With 2 H, the Al atom has moved 2.7 Å from its site. With 3 H, the Al atom has moved 2.8 Å from its site. By a learned potential, the surface with 3 H on its Al atom and 3 F fewer is metastable by about 0.4 eV. The whole face can rebuild to a lower form. Its own record lists a doubt.", "r²SCAN+rVV10": 2.26, "HSE06-D3(BJ)": 2.02, "rev-vdW-DF2": 2.09, "RPBE": 1.87, "ωB97M-V": 2.19}, {"member": "HCOO", "note": "[Al with 2 HCOO] + HCOOH → [Al with 3 HCOO] + HF. With 2 HCOO, the Al atom has moved 2.9 Å from its site. With 3 HCOO, the Al atom has moved 3.0 Å from its site. The whole face can rebuild to a lower form. Its own record lists a doubt.", "r²SCAN+rVV10": 0.13, "HSE06-D3(BJ)": 0.13, "rev-vdW-DF2": 0.32, "ωB97M-V": 0.06}, {"member": "I", "note": "[Al with 2 I] + HI → [Al with 3 I] + HF. With 3 I, the Al atom has moved 2.3 Å from its site, and is already partly removed. By DFT, the surface with 3 I on its Al atom and 3 F fewer is metastable by about 0.7 eV. The whole face can rebuild to a lower form. Its own record lists a doubt.", "r²SCAN+rVV10": 1.12, "HSE06-D3(BJ)": 0.85, "rev-vdW-DF2": 1.02, "RPBE": 1.11, "ωB97M-V": 0.97}, {"member": "Me₂amd", "note": "[Al with 2 Me₂amd] + H(Me₂amd) → [Al with 3 Me₂amd] + HF. With 2 Me₂amd, the Al atom has moved 2.9 Å from its site. With 3 Me₂amd, the Al atom has moved 2.4 Å from its site, and is already partly removed. Me₂amd is N,N'-dimethylacetamidinate. The whole face can rebuild to a lower form. Its own record lists a doubt.", "r²SCAN+rVV10": 1.53, "HSE06-D3(BJ)": 1.26, "rev-vdW-DF2": 1.44, "RPBE": 2.34, "ωB97M-V": 1.52}, {"member": "NMe₂", "note": "[Al with 2 NMe₂] + HNMe₂ → [Al with 3 NMe₂] + HF. With 2 NMe₂, the Al atom has moved 2.9 Å from its site. With 3 NMe₂, 1 of the surface's own O has changed site. That state's energy includes this, on which the methods can differ much. With 3 NMe₂, the Al atom has moved 4.3 Å from its site, and is already partly removed. NMe₂ is dimethylamide. The whole face can rebuild to a lower form. Its own record lists a doubt.", "r²SCAN+rVV10": 1.72, "HSE06-D3(BJ)": 1.58, "rev-vdW-DF2": 1.73, "RPBE": 2.34, "ωB97M-V": 1.67}, {"member": "OCH₃", "note": "[Al with 2 OCH₃] + CH₃OH → [Al with 3 OCH₃] + HF. With 2 OCH₃, the Al atom has moved 2.9 Å from its site. With 3 OCH₃, the Al atom has moved 2.9 Å from its site. By a learned potential, the surface with 3 OCH₃ on its Al atom and 3 F fewer is metastable by about 0.6 eV. The whole face can rebuild to a lower form. Its own record lists a doubt.", "r²SCAN+rVV10": 0.56, "HSE06-D3(BJ)": 0.46, "rev-vdW-DF2": 0.51, "RPBE": 0.74, "ωB97M-V": 0.51}, {"member": "acac", "note": "[Al with 2 acac] + Hacac → [Al with 3 acac] + HF. With 2 acac, the Al atom has moved 2.8 Å from its site. With 3 acac, the Al atom has moved 2.9 Å from its site. acac is acetylacetonate. The whole face can rebuild to a lower form. Its own record lists a doubt.", "r²SCAN+rVV10": 0.66, "HSE06-D3(BJ)": 0.57, "rev-vdW-DF2": 0.86, "ωB97M-V": 0.44}, {"member": "hfac", "note": "[Al with 2 hfac] + Hhfac → [Al with 3 hfac] + HF. With 2 hfac, the Al atom has moved 2.8 Å from its site. With 3 hfac, the Al atom has moved 2.4 Å from its site, and is already partly removed. hfac is hexafluoroacetylacetonate. By a learned potential, the surface with 3 hfac on its Al atom and 3 F fewer is metastable by about 0.5 eV. The whole face can rebuild to a lower form. Its own record lists a doubt.", "r²SCAN+rVV10": 1.17, "HSE06-D3(BJ)": 1.32, "rev-vdW-DF2": 1.38, "RPBE": 2.5, "ωB97M-V": 1.22}]}, {"quantity": "the energy for the atom to leave with its ligands, in eV", "methods_and_checks": ["A model of a step in thermal atomic layer etching. Materials and reagents are varied systematically, so this pair needn't be a known or workable etch. Each value is the energy of its equation's right side less the left, so a large positive one is a very unfavourable step. What isn't in square brackets is a gas. Each gas is the one written molecule, though some would condense or form dimers, as those of Al and Ga do strongly. Plane-wave PAW DFT, with no zero-point terms. Learned potentials proposed the structures, r²SCAN+rVV10 converged them, and any other method is a single point on those. RPBE has no dispersion term, so can put a state that dispersion binds, as it does a large adsorbed molecule, far too high. This sort missed our check against the temperatures at which chlorosilanes and TiCl₄ begin to etch fluoride powders, which tests only an order. Over 17 cases, the energy of an atom's whole removal from one flat face in r²SCAN+rVV10 put 28 of 38 like pairs (74%) in the measured order, where the mark was 75% and chance gives 50%. Those cases rest on seven slabs, and no other ligand or sort of surface was tested. With two or more ligands on the atom, one search alone can miss a far lower form. "], "members": [{"member": "Br", "note": "[Al with 3 Br] → [vacancy] + AlBr₃. With 3 Br, the Al atom has moved 2.4 Å from its site. By DFT, the surface with 3 Br on its Al atom and 3 F fewer is metastable by about 0.6 eV. The whole face can rebuild to a lower form. Its own record lists a doubt.", "r²SCAN+rVV10": 2.43, "HSE06-D3(BJ)": 2.61, "rev-vdW-DF2": 2.06, "RPBE": 0.82, "ωB97M-V": 2.49}, {"member": "CH₃", "note": "[Al with 3 CH₃] → [vacancy] + Al(CH₃)₃. With 3 CH₃, the Al atom has moved 2.8 Å from its site. By a learned potential, the surface with 3 CH₃ on its Al atom and 3 F fewer is metastable by about 1.4 eV. The whole face can rebuild to a lower form. Its own record lists a doubt.", "r²SCAN+rVV10": 1.96, "HSE06-D3(BJ)": 1.96, "rev-vdW-DF2": 1.61, "RPBE": 0.37, "ωB97M-V": 1.95}, {"member": "Cl", "note": "[Al with 3 Cl] → [vacancy] + AlCl₃. With 3 Cl, the Al atom has moved 2.5 Å from its site. By DFT, the surface with 3 Cl on its Al atom and 3 F fewer is metastable by about 0.5 eV. The whole face can rebuild to a lower form. Its own record lists a doubt.", "r²SCAN+rVV10": 2.56, "HSE06-D3(BJ)": 2.64, "rev-vdW-DF2": 2.18, "RPBE": 1.03, "ωB97M-V": 2.58}, {"member": "C₂H₅", "note": "[Al with 3 C₂H₅] → [vacancy] + Al(C₂H₅)₃. With 3 C₂H₅, the Al atom has moved 2.3 Å from its site. With 3 C₂H₅, a ligand is mainly bonded to a neighbouring Al atom. By a learned potential, the surface with 3 C₂H₅ on its Al atom and 3 F fewer is metastable by about 1.0 eV. The whole face can rebuild to a lower form. Its own record lists a doubt.", "r²SCAN+rVV10": 2.19, "HSE06-D3(BJ)": 2.27, "rev-vdW-DF2": 1.88, "RPBE": 0.37, "ωB97M-V": 2.23}, {"member": "H", "note": "[Al with 3 H] → [vacancy] + AlH₃. With 3 H, the Al atom has moved 2.8 Å from its site. By a learned potential, the surface with 3 H on its Al atom and 3 F fewer is metastable by about 0.4 eV. The whole face can rebuild to a lower form. Its own record lists a doubt.", "r²SCAN+rVV10": 2.48, "HSE06-D3(BJ)": 2.47, "rev-vdW-DF2": 2.18, "RPBE": 1.45, "ωB97M-V": 2.4}, {"member": "HCOO", "note": "[Al with 3 HCOO] → [vacancy] + Al(HCOO)₃. With 3 HCOO, the Al atom has moved 3.0 Å from its site. The whole face can rebuild to a lower form. Its own record lists a doubt.", "r²SCAN+rVV10": 3.74, "HSE06-D3(BJ)": 3.6, "rev-vdW-DF2": 3.13, "ωB97M-V": 3.81}, {"member": "I", "note": "[Al with 3 I] → [vacancy] + AlI₃. With 3 I, the Al atom has moved 2.3 Å from its site, and is already partly removed. By DFT, the surface with 3 I on its Al atom and 3 F fewer is metastable by about 0.7 eV. The whole face can rebuild to a lower form. Its own record lists a doubt.", "r²SCAN+rVV10": 2.25, "HSE06-D3(BJ)": 2.57, "rev-vdW-DF2": 1.9, "RPBE": 0.54, "ωB97M-V": 2.37}, {"member": "Me₂amd", "note": "[Al with 3 Me₂amd] → [vacancy] + Al(Me₂amd)₃. With 3 Me₂amd, the Al atom has moved 2.4 Å from its site, and is already partly removed. The whole face can rebuild to a lower form. Its own record lists a doubt.", "r²SCAN+rVV10": 3.09, "HSE06-D3(BJ)": 3.19, "rev-vdW-DF2": 2.63, "RPBE": -0.2, "ωB97M-V": 3.2}, {"member": "NMe₂", "note": "[Al with 3 NMe₂] → [vacancy] + Al(NMe₂)₃. With 3 NMe₂, 1 of the surface's own O has changed site. That state's energy includes this, on which the methods can differ much. With 3 NMe₂, the Al atom has moved 4.3 Å from its site, and is already partly removed. The whole face can rebuild to a lower form. Its own record lists a doubt.", "r²SCAN+rVV10": 3.13, "HSE06-D3(BJ)": 3.16, "RPBE": 0.72, "ωB97M-V": 3.22}, {"member": "OCH₃", "note": "[Al with 3 OCH₃] → [vacancy] + Al(OCH₃)₃. With 3 OCH₃, the Al atom has moved 2.9 Å from its site. By a learned potential, the surface with 3 OCH₃ on its Al atom and 3 F fewer is metastable by about 0.6 eV. The whole face can rebuild to a lower form. Its own record lists a doubt.", "r²SCAN+rVV10": 3.84, "HSE06-D3(BJ)": 3.79, "rev-vdW-DF2": 3.44, "RPBE": 2.04, "ωB97M-V": 3.86}, {"member": "acac", "note": "[Al with 3 acac] → [vacancy] + Al(acac)₃. With 3 acac, the Al atom has moved 2.9 Å from its site. The whole face can rebuild to a lower form. Its own record lists a doubt.", "r²SCAN+rVV10": 2.67, "HSE06-D3(BJ)": 2.69, "rev-vdW-DF2": 2.04, "ωB97M-V": 2.9}, {"member": "hfac", "note": "[Al with 3 hfac] → [vacancy] + Al(hfac)₃. With 3 hfac, the Al atom has moved 2.4 Å from its site, and is already partly removed. By a learned potential, the surface with 3 hfac on its Al atom and 3 F fewer is metastable by about 0.5 eV. The whole face can rebuild to a lower form. Its own record lists a doubt.", "r²SCAN+rVV10": 1.86, "HSE06-D3(BJ)": 1.4, "rev-vdW-DF2": 1.1, "RPBE": -2.09, "ωB97M-V": 1.79}]}, {"quantity": "the energy of the whole removal from this site, in eV", "methods_and_checks": ["A model of a step in thermal atomic layer etching. Materials and reagents are varied systematically, so this pair needn't be a known or workable etch. Each value is the energy of its equation's right side less the left, so a large positive one is a very unfavourable step. What isn't in square brackets is a gas. Each gas is the one written molecule, though some would condense or form dimers, as those of Al and Ga do strongly. Plane-wave PAW DFT, with no zero-point terms. Learned potentials proposed the structures, r²SCAN+rVV10 converged them, and any other method is a single point on those. RPBE has no dispersion term, so can put a state that dispersion binds, as it does a large adsorbed molecule, far too high. This sort missed our check against the temperatures at which chlorosilanes and TiCl₄ begin to etch fluoride powders, which tests only an order. Over 17 cases, the energy of an atom's whole removal from one flat face in r²SCAN+rVV10 put 28 of 38 like pairs (74%) in the measured order, where the mark was 75% and chance gives 50%. Those cases rest on seven slabs, and no other ligand or sort of surface was tested. With two or more ligands on the atom, one search alone can miss a far lower form. "], "members": [{"member": "Br", "note": "[surface] + 3 HBr → [vacancy] + AlBr₃ + 3 HF. The whole face can rebuild to a lower form. Its own record lists a doubt.", "r²SCAN+rVV10": 3.99, "HSE06-D3(BJ)": 3.6, "rev-vdW-DF2": 3.49, "RPBE": 2.34, "ωB97M-V": 3.81}, {"member": "CH₃", "note": "[surface] + 3 CH₄ → [vacancy] + Al(CH₃)₃ + 3 HF. The whole face can rebuild to a lower form. Its own record lists a doubt.", "r²SCAN+rVV10": 9.29, "HSE06-D3(BJ)": 8.79, "rev-vdW-DF2": 8.49, "RPBE": 7.36, "ωB97M-V": 8.94}, {"member": "Cl", "note": "[surface] + 3 HCl → [vacancy] + AlCl₃ + 3 HF. The whole face can rebuild to a lower form. Its own record lists a doubt.", "r²SCAN+rVV10": 3.99, "HSE06-D3(BJ)": 3.68, "rev-vdW-DF2": 3.48, "RPBE": 2.37, "ωB97M-V": 3.81}, {"member": "C₂H₅", "note": "[surface] + 3 C₂H₆ → [vacancy] + Al(C₂H₅)₃ + 3 HF. The whole face can rebuild to a lower form. Its own record lists a doubt.", "r²SCAN+rVV10": 9.59, "HSE06-D3(BJ)": 9.08, "rev-vdW-DF2": 8.75, "RPBE": 7.75, "ωB97M-V": 9.23}, {"member": "H", "note": "[surface] + 3 H₂ → [vacancy] + AlH₃ + 3 HF. The whole face can rebuild to a lower form. Its own record lists a doubt.", "r²SCAN+rVV10": 8.67, "HSE06-D3(BJ)": 8.03, "rev-vdW-DF2": 7.87, "RPBE": 6.55, "ωB97M-V": 8.21}, {"member": "HCOO", "note": "[surface] + 3 HCOOH → [vacancy] + Al(HCOO)₃ + 3 HF. The whole face can rebuild to a lower form. Its own record lists a doubt.", "r²SCAN+rVV10": 3.11, "HSE06-D3(BJ)": 3.06, "rev-vdW-DF2": 2.78, "RPBE": 2.13, "ωB97M-V": 2.97}, {"member": "I", "note": "[surface] + 3 HI → [vacancy] + AlI₃ + 3 HF. The whole face can rebuild to a lower form. Its own record lists a doubt.", "r²SCAN+rVV10": 4.28, "HSE06-D3(BJ)": 3.77, "rev-vdW-DF2": 3.77, "RPBE": 2.58, "ωB97M-V": 4.12}, {"member": "Me₂amd", "note": "[surface] + 3 H(Me₂amd) → [vacancy] + Al(Me₂amd)₃ + 3 HF. The whole face can rebuild to a lower form. Its own record lists a doubt.", "r²SCAN+rVV10": 4.26, "HSE06-D3(BJ)": 3.94, "rev-vdW-DF2": 3.69, "RPBE": 3.3, "ωB97M-V": 4.1}, {"member": "NMe₂", "note": "[surface] + 3 HNMe₂ → [vacancy] + Al(NMe₂)₃ + 3 HF. The whole face can rebuild to a lower form. Its own record lists a doubt.", "r²SCAN+rVV10": 6.5, "HSE06-D3(BJ)": 6.19, "rev-vdW-DF2": 5.78, "RPBE": 5.14, "ωB97M-V": 6.24}, {"member": "OCH₃", "note": "[surface] + 3 CH₃OH → [vacancy] + Al(OCH₃)₃ + 3 HF. The whole face can rebuild to a lower form. Its own record lists a doubt.", "r²SCAN+rVV10": 4.88, "HSE06-D3(BJ)": 4.68, "rev-vdW-DF2": 4.25, "RPBE": 3.42, "ωB97M-V": 4.66}, {"member": "acac", "note": "[surface] + 3 Hacac → [vacancy] + Al(acac)₃ + 3 HF. The whole face can rebuild to a lower form. Its own record lists a doubt.", "r²SCAN+rVV10": 2.11, "HSE06-D3(BJ)": 2.04, "rev-vdW-DF2": 1.86, "RPBE": 1.55, "ωB97M-V": 1.82}, {"member": "hfac", "note": "[surface] + 3 Hhfac → [vacancy] + Al(hfac)₃ + 3 HF. The whole face can rebuild to a lower form. Its own record lists a doubt.", "r²SCAN+rVV10": 1.77, "HSE06-D3(BJ)": 1.75, "rev-vdW-DF2": 1.54, "RPBE": 1.29, "ωB97M-V": 1.57}], "agreement": {"margin": 0.03, "all methods but RPBE": {"on_each_member's_sign": {"agree": 12, "disagree": 0}, "on_each_pair's_order": {"agree": 64, "disagree": 1, "too_close_to_tell": 1}}, "all methods": {"on_each_member's_sign": {"agree": 12, "disagree": 0}, "on_each_pair's_order": {"agree": 64, "disagree": 1, "too_close_to_tell": 1}}, "HSE06-D3(BJ) against r²SCAN+rVV10": {"on_each_member's_sign": {"agree": 12, "disagree": 0}, "on_each_pair's_order": {"agree": 64, "disagree": 0, "too_close_to_tell": 2}, "mean_difference": -0.319, "mean_absolute_difference_as_percent_of_the_mean_size": 6.1, "mean_absolute_difference_in_changes_between_members_as_percent_of_their_mean_size": 7.7}, "rev-vdW-DF2 against r²SCAN+rVV10": {"on_each_member's_sign": {"agree": 12, "disagree": 0}, "on_each_pair's_order": {"agree": 64, "disagree": 0, "too_close_to_tell": 2}, "mean_difference": -0.557, "mean_absolute_difference_as_percent_of_the_mean_size": 10.7, "mean_absolute_difference_in_changes_between_members_as_percent_of_their_mean_size": 8.0}, "ωB97M-V against r²SCAN+rVV10": {"on_each_member's_sign": {"agree": 12, "disagree": 0}, "on_each_pair's_order": {"agree": 64, "disagree": 0, "too_close_to_tell": 2}, "mean_difference": -0.247, "mean_absolute_difference_as_percent_of_the_mean_size": 4.7, "mean_absolute_difference_in_changes_between_members_as_percent_of_their_mean_size": 3.6}, "RPBE against r²SCAN+rVV10": {"on_each_member's_sign": {"agree": 12, "disagree": 0}, "on_each_pair's_order": {"agree": 64, "disagree": 0, "too_close_to_tell": 2}, "mean_difference": -1.39, "mean_absolute_difference_as_percent_of_the_mean_size": 26.7, "mean_absolute_difference_in_changes_between_members_as_percent_of_their_mean_size": 20.1}}}]}